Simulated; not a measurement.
{"formula": "Sc4In2O9", "space_group": "P-3c1", "property": "point defect", "of": {"defect": "interstitial H"}, "method": {"name": "HSE06 supercell at one k-point, with the atoms held where r²SCAN left them after a search in PBEsol, and corrected for its size", "program": "VASP 6.6.1, with our DFT code for the band gap and the permittivities, and pydefect 0.10.1 for the correction", "known_error": "Hydrogen's levels were 0.09 eV from measured ones on average in eight semiconductors, though in wide gaps it came out deep where a shallow state is also seen."}, "notes": ["Charges from +1 to −1 were calculated, in a supercell of 120 atoms whose images lie 10.8 Å apart. There, at one mean-value k-point, away from Γ, VASP relaxed twelve defect structures with PBEsol, and then, with r²SCAN, the best at each charge that the defect held. A relaxation stops, often at its first step in the second functional, once it is predicted to gain under 4 meV more in the first or 8 meV in the second, and that gain is counted. One that runs out of steps may have up to 50 meV left. The size correction (after Kumagai and Oba) uses a static permittivity of 15.8 to 17.3 by axis.", "Only its likeliest places were calculated, so a lower one may have been missed. Only the nearest neighbours are listed, so longer bonds may be left out.", "The remaining notes are on the crystal's structure and ground state.", "The gap in r²SCAN is typically 20 to 30% too narrow, by our tests."], "caution": "Some of these results are doubtful; see the notes after them.", "values": {"host_band_gap_eV": 5.43, "stable_charges": [1, -1], "transition_levels": [{"charges": "+1/-1", "above_valence_band_eV": 4.13, "below_conduction_band_eV": 1.29}]}, "structure": {"cell": {"a": 5.382, "c": 14.412}, "sites": [["Sc", "4d", "1/3", "2/3", 0.022], ["Sc", "4d", "1/3", "2/3", 0.3116], ["In", "4c", 0, 0, 0.1426], ["O", "6f", 0.3069, 0, 0.25], ["O", "12g", 0.0339, 0.3764, 0.9177]], "relaxed_in": "r²SCAN", "starting_structure": "a calculated one from the Alexandria database"}, "ground_state": {"method": "r²SCAN", "program": "our DFT code", "energy_above_hull_meV_per_atom": 45, "magnetic_order": "none"}, "notes_on_the_results": {"notes": ["VASP then ran HSE06 on four of the defect's structures and on the perfect cell, with the atoms held. Those are the states that were stable in r²SCAN or might become so, and the hybrid hasn't tested any other charge. The valence-band top is the perfect cell's highest level, moved by r²SCAN's step from its k-point to the true top, and the gap of 5.4 eV is HSE06's by our DFT code.", "As the Fermi level rises through the gap, the defect's charge goes from +1 to −1. (+1/−1) lies 4.13 eV above the valence-band top and 1.29 eV below the conduction-band bottom. It takes more than one electron at once (negative U), and there the charge 0 lies 1.05 eV higher.", "Counting from the valence-band top, the study from r²SCAN's energies, in the same gap, has (+1/−1) at 3.98 eV.", "At a charge of +1, it has 1 O at 1.00 Å. At a charge of −1, it has 2 In at 1.86 Å.", "HSE06 often makes so wide a gap too narrow, by a few tenths of an eV or, in the widest, by over 2 eV, so levels may lie further from one edge or both than is given, and one just inside the true gap may be missed."]}, "run_times": {"this_property": ["Our DFT code, r²SCAN single point (30 atoms, 36 k-points): 14 s on 4 vCPUs (Intel Xeon).", "Our DFT code, HSE06 single point (30 atoms, 36 k-points): 87 s on 16 vCPUs (AMD EPYC).", "Our DFT code, r²SCAN single point with band energies (30 atoms, 72 k-points, bands at 4 k-points): 19 s on 4 vCPUs (AMD EPYC).", "Our DFT code, r²SCAN DFPT Γ-point phonons, permittivity and Born charges with their ground state (30 atoms, 36 k-points, further k-points of its own for the field's response): 64 s on 16 vCPUs (AMD EPYC).", "pydefect, finite-size charge corrections, 20 runs: 2 to 4 s each on 4 vCPUs, summing to 52 s.", "Its runs, timed or not, include those on the perfect crystal, and the semilocal search for the defect's structures."]}}